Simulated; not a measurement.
{"material": "Fd-3m LaRh₂(110) on Fm-3m Co₂MnSi(110)", "family": "joints between two conductors", "design": {"substrate": "Co2MnSi", "film": "LaRh2", "fit": 1}, "method": "One abrupt interface between two stoichiometric slabs in vacuum, at 0 K, with the film strained to the substrate. Indices are on the axes of each space group's standard setting. Each crystal was relaxed beforehand in r²SCAN+rVV10 in VASP. The learned potential PET-MAD ranked its faces and endings, and with D3 chose the arrangement, and but for magnetic metals and some other magnets set the film's thinning and inner displacements and each slab's far face, which DFT holds as they are. r²SCAN+rVV10 in our DFT code (PAW, 480 eV, dipole correction) relaxed up to 6 Å on each side of the interface, and the same atoms of each slab alone, for up to three pairs of endings. The values are those of the pair with the highest work of separation less the cost of its two cuts, which is the potential's less what the bare slabs gain in DFT.", "check_against_measurements": {"summary": "The works were compared with published values for 30 pairs. The 6 pairs of solid elements, whose values rest on estimated surface energies, were 0.27 J/m² off (root mean square), but the 24 of a metal on a carbide, nitride or boride, mostly measured as liquid drops and then raised by 28% (the median by which the solid metals' calculated surface energies exceed their liquids' measured surface tensions), were 1.3 J/m² too high on average, and their differences hardly beat predicting none (1.15 against 1.26 J/m²). The work functions of 41 faces, nearly all of elements, were 0.31 eV off, and 0.11 eV too low on average. Works between other compounds, and the distance, are unchecked. About a fifth of the library was added after this comparison: most of its magnets, ordered alloys and semimetals, every crystal of over 24 atoms, and those with Pr, Nd or a noble gas.", "properties": {"work of separation": {"bar": "missed, with an error in a change of 1.18 J/m², against a bar of 0.45 and 1.44 for predicting no change", "least_change_taken_as_resolved": "1.45 J/m²"}, "contact potential": {"bar": "missed, with an error in a change of 0.41 eV, against a bar of 0.30 and 0.82 for predicting no change", "least_change_taken_as_resolved": "0.45 eV"}}}, "warnings": ["Nothing tests whether the two crystals would react, or whether this interface could be grown. Other faces, endings or oxygen contents can give very different values."], "substrate": {"formula": "Co2MnSi", "space_group": "Fm-3m", "lattice_lengths_A": [5.573, 5.573, 5.573], "face": "(110)", "cells_in_the_ending": 1, "outer_planes_before_relaxing": "Co₂MnSi, Co₂MnSi at 2.0 Å", "bare_work_function_eV": 4.79}, "film": {"formula": "LaRh2", "space_group": "Fd-3m", "lattice_lengths_A": [7.628, 7.628, 7.628], "face": "(110)", "cells_in_the_ending": 1, "outer_planes_before_relaxing": "Rh₂, La₂Rh₂ at 1.3 Å, Rh₂ at 2.7 Å", "note": "The lattice lengths are the unstrained crystal's, and the bare levels the strained film's.", "bare_work_function_eV": 3.91}, "fit": "1 cell of LaRh₂(110) on 2 of Co₂MnSi(110), with [1-10] along [001], in 43.9 Å² and 78 atoms; the film is strained by +3.3% and +3.3% in the plane and −3.0% along its normal", "values": {"work_of_separation_J_per_m2": 3.61, "shortest_distance_across_A": 2.34, "contact_potential_eV": -0.87}, "standard_errors": {}, "definitions": {"work_of_separation_J_per_m2": "The energy to part the interface into two relaxed slabs, with the film still strained.", "shortest_distance_across_A": "The shortest distance between an atom of the substrate and one of the film.", "contact_potential_eV": "The film's work function less the substrate's, on the bare faces that join."}, "search": ["the learned potential PET-MAD, with D3's dispersion, relaxed 30 placings of 3 pairs of endings, and has a work of separation of 3.69 J/m² for this one", "Co₂MnSi ends, before relaxing and in one cell of its face, in Co₂MnSi, Co₂MnSi at 2.0 Å", "LaRh₂ ends, before relaxing and in one cell of its face, in Rh₂, La₂Rh₂ at 1.3 Å, Rh₂ at 2.7 Å", "the potential has no spin, and was given Ni in place of Co", "in the search, ferromagnetic Co₂MnSi kept its bulk's structure throughout"], "other_endings": ["in the same DFT with LaRh₂ ending in Rh, La₂Rh₂ at 1.3 Å, Rh₂ at 2.7 Å, which ranks 0.48 J/m² behind: contact potential −1.24 eV and work of separation 3.10 J/m² (its joined cell's furthest atom, of Rh, moved 0.75 Å)", "in the same DFT with LaRh₂ ending in La₂Rh₂, Rh₂ at 1.3 Å, La₂Rh₂ at 2.7 Å, which ranks 0.85 J/m² behind: contact potential −1.83 eV and work of separation 2.77 J/m² (its joined cell's furthest atom, of La, moved 0.37 Å)"], "bonding": "shortest distance across 2.34 Å (Rh–Si, the film's atom first); contacts within 1.17 times their covalent radii and 0.7 Å of both atoms' shortest: Rh–Si 4.6 per nm² at 2.34 Å, Rh–Mn 4.6 per nm² at 2.43 Å, Rh–Co 18.2 per nm² at 2.60–2.97 Å, La–Co 4.6 per nm² at 3.09 Å", "structure": {"cell_A": [[0.0, 5.573, 0.0], [-7.881, 0.0, 0.0], [0.0, 0.0, 38.4]], "symbols": "Co Co Mn Si Co Co Mn Si Co Co Mn Si Co Co Mn Si Co Co Mn Si Co Co Mn Si Co Co Mn Si Co Co Mn Si Co Co Mn Si Co Co Mn Si Co Co Mn Si Co Co Mn Si La La Rh Rh Rh Rh La La Rh Rh Rh Rh La La Rh Rh Rh Rh La La Rh Rh Rh Rh La La Rh Rh Rh Rh", "substrate_atoms": 48, "positions_from_the_learned_potential_A": [[-3.94, 4.18, 7.52], [-3.94, 1.39, 7.52], [-1.97, 2.79, 7.52], [-1.97, 0.0, 7.52], [-1.97, 1.39, 9.49], [-1.97, 4.18, 9.49], [-3.94, 0.0, 9.49], [-3.94, 2.79, 9.49], [-3.94, 4.18, 11.46], [-3.94, 1.39, 11.46], [-1.97, 2.79, 11.46], [-1.97, 0.0, 11.46], [-1.97, 1.39, 13.43], [-1.97, 4.18, 13.43], [-3.94, 0.0, 13.43], [-3.94, 2.79, 13.43], [-3.94, 4.18, 15.4], [-3.94, 1.39, 15.4], [-1.97, 2.79, 15.4], [-1.97, 0.0, 15.4], [-1.97, 1.39, 17.37], [-1.97, 4.18, 17.37], [-3.94, 0.0, 17.37], [-3.94, 2.79, 17.37], [0.0, 4.18, 7.52], [0.0, 1.39, 7.52], [-5.91, 2.79, 7.52], [-5.91, 0.0, 7.52], [-5.91, 1.39, 9.49], [-5.91, 4.18, 9.49], [0.0, 0.0, 9.49], [0.0, 2.79, 9.49], [0.0, 4.18, 11.46], [0.0, 1.39, 11.46], [-5.91, 2.79, 11.46], [-5.91, 0.0, 11.46], [-5.91, 1.39, 13.43], [-5.91, 4.18, 13.43], [0.0, 0.0, 13.43], [0.0, 2.79, 13.43], [0.0, 4.18, 15.4], [0.0, 1.39, 15.4], [-5.91, 2.79, 15.4], [-5.91, 0.0, 15.4], [-5.91, 1.39, 17.37], [-5.91, 4.18, 17.37], [0.0, 0.0, 17.37], [0.0, 2.79, 17.37], [-4.78, 1.64, 30.73], [-7.33, 4.43, 30.88], [-2.04, 0.09, 30.56], [-1.91, 2.85, 30.56], [-3.99, 4.17, 29.6], [-7.83, 1.4, 29.59], [-1.03, 4.12, 28.09], [-2.91, 1.33, 28.1], [-5.94, 2.82, 28.28], [-5.91, 5.57, 28.28], [-7.85, 1.36, 26.96], [-3.96, 4.15, 26.96], [-4.96, 1.38, 25.61], [-6.86, 4.16, 25.62], [-1.97, 5.56, 25.61], [-1.96, 2.78, 25.61], [-3.94, 4.17, 24.3], [-7.88, 1.38, 24.3], [-1.0, 4.16, 22.97], [-2.94, 1.38, 22.96], [-5.9, 2.77, 22.98], [-5.91, 5.56, 22.98], [-7.81, 1.36, 21.71], [-4.0, 4.19, 21.71], [-4.78, 1.39, 20.18], [-7.05, 4.17, 20.18], [-1.96, 5.56, 20.41], [-1.97, 2.78, 20.37], [-3.88, 4.2, 19.18], [-0.06, 1.36, 19.18]], "relaxed_positions_A": [[-3.94, 4.18, 7.52], [-3.94, 1.39, 7.52], [-1.97, 2.79, 7.52], [-1.97, 0.0, 7.52], [-1.97, 1.39, 9.49], [-1.97, 4.18, 9.49], [-3.94, 0.0, 9.49], [-3.94, 2.79, 9.49], [-3.94, 4.18, 11.46], [-3.94, 1.39, 11.46], [-1.97, 2.79, 11.46], [-1.97, 0.0, 11.46], [-1.97, 1.4, 13.46], [-1.97, 4.17, 13.46], [-3.94, -0.0, 13.42], [-3.94, 2.79, 13.42], [-3.93, 4.2, 15.4], [-3.93, 1.37, 15.37], [-1.97, 2.79, 15.49], [-1.97, -0.0, 15.45], [-1.95, 1.5, 17.62], [-1.99, 4.08, 17.62], [-3.92, 0.06, 17.39], [-3.98, 2.72, 17.23], [0.0, 4.18, 7.52], [0.0, 1.39, 7.52], [-5.91, 2.79, 7.52], [-5.91, 0.0, 7.52], [-5.91, 1.39, 9.49], [-5.91, 4.18, 9.49], [0.0, 0.0, 9.49], [0.0, 2.79, 9.49], [0.0, 4.18, 11.46], [0.0, 1.39, 11.46], [-5.91, 2.79, 11.46], [-5.91, 0.0, 11.46], [-5.91, 1.39, 13.43], [-5.91, 4.19, 13.43], [-0.01, 0.0, 13.42], [-0.01, 2.78, 13.42], [-0.01, 4.2, 15.37], [-0.01, 1.37, 15.4], [-5.91, 2.79, 15.37], [-5.91, 0.0, 15.42], [-5.93, 1.44, 17.34], [-5.89, 4.14, 17.34], [-0.02, -0.06, 17.39], [0.04, 2.85, 17.23], [-4.79, 1.65, 30.67], [-7.34, 4.44, 30.82], [-2.05, 0.1, 30.5], [-1.92, 2.86, 30.5], [-4.0, 4.18, 29.54], [-7.84, 1.41, 29.53], [-1.04, 4.13, 28.03], [-2.92, 1.34, 28.04], [-5.94, 2.82, 28.22], [-5.92, 5.58, 28.22], [-7.86, 1.37, 26.9], [-3.97, 4.16, 26.9], [-4.97, 1.39, 25.55], [-6.86, 4.17, 25.56], [-1.97, 5.57, 25.55], [-1.97, 2.78, 25.55], [-3.95, 4.17, 24.24], [-7.88, 1.38, 24.24], [-1.0, 4.16, 22.93], [-2.94, 1.4, 22.93], [-5.92, 2.78, 22.88], [-5.91, 5.57, 22.92], [-7.98, 1.31, 21.69], [-3.85, 4.26, 21.69], [-4.79, 1.36, 20.21], [-7.04, 4.21, 20.21], [-1.98, 5.57, 19.92], [-1.97, 2.78, 20.29], [-4.07, 4.01, 19.19], [0.12, 1.56, 19.19]], "largest_force_eV_per_A": 0.071}, "run_times": ["structure search with the learned potential PET-MAD and D3 (78 atoms): 161 s on 16 vCPUs (AMD EPYC).", "r²SCAN+rVV10 relaxation of a slab in our DFT code, 8 runs (30 to 78 atoms): 50 to 3,782 s each on 16 vCPUs (AMD EPYC, Intel Xeon).", "r²SCAN+rVV10 single point of a slab in our DFT code, 6 runs (30 to 78 atoms): 38 to 674 s each on 16 vCPUs (AMD EPYC, Intel Xeon).", "r²SCAN+rVV10 single point of a slab in our DFT code (78 atoms): 8,695 s on 16 vCPUs (Intel Xeon)."]}